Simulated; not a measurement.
{"formula": "Sr4Ag2Mn3O8Se2", "space_group": "I4/mmm", "property": "magnetic ground state among collinear orders", "method": {"name": "r²SCAN", "program": "dft", "known_error": "On oxides and halides that come out as metals without a U in our tests, it told rightly whether a magnet has a net moment or is an antiferromagnet in 25 of 44, and gave moments to 32 of 38 that have no magnetic order. Its competing phases and elements may have used any of our builds. Put on one zero, their energies agreed within 0.13 meV per atom in nine of ten, but about one magnetic run in fifty ended in another state."}, "notes": ["The moments are spins alone, and a site's is that within a sphere whose radius is about 0.4 of its atom's shortest bond.", "A label such as Mn1 counts that element's sites, in the structure's order.", "The polarisation is averaged over about 0.1 eV.", "Without a U, r²SCAN can turn an insulating oxide or halide with moments into a metal.", "r²SCAN can give a metal moments that are too large, or that the real one lacks, and can choose the wrong order."], "caution": "Some of these results are doubtful; see the notes after them.", "structure": {"cell": {"a": 3.909, "c": 36.598}, "sites": [["Ag", "4d", 0, 0.5, 0.25], ["Sr", "4e", 0, 0, 0.3454], ["Sr", "4e", 0, 0, 0.4496], ["Mn", "2a", 0, 0, 0], ["Mn", "4e", 0, 0, 0.104], ["O", "4c", 0, 0.5, 0], ["O", "4e", 0, 0, 0.0527], ["O", "8g", 0, 0.5, 0.1109], ["Se", "4e", 0, 0, 0.1964]], "relaxed_in": "r²SCAN", "starting_structure": "a calculated one from the Open Quantum Materials Database"}, "values": {"magnetic_order": "ferromagnetic", "kind_of_order_is_decided_in_this_method": false, "net_moment_μB_per_formula_unit": 11.0, "magnetisation_T": 0.46, "site_moments_μB": {"Mn1": 2.93, "Mn2": 3.11, "O2": 0.07}, "spin_polarisation_at_fermi_level_percent": 100, "whole_band_gap_of_the_insulating_spin_eV": 1.54, "list_of_orders": [{"order": "parallel spins", "energy_meV_per_magnetic_atom": 0}, {"order": "spins opposed in none of the Mn1–Mn2 pairs at 3.81 Å, none of the Mn1–Mn1 pairs at 3.91 Å, none of the Mn2–Mn2 pairs at 3.91 Å and all at 11.04 Å", "energy_meV_per_magnetic_atom": 0.8}, {"order": "spins opposed in none of the Mn1–Mn2 pairs at 3.81 Å, 1/4 of the Mn1–Mn1 pairs at 3.91 Å, 1/4 of the Mn2–Mn2 pairs at 3.91 Å and 1/4 at 11.04 Å", "energy_meV_per_magnetic_atom": 15.2}, {"order": "spins opposed in all of the Mn1–Mn2 pairs at 3.81 Å, all of the Mn1–Mn1 pairs at 3.91 Å, all of the Mn2–Mn2 pairs at 3.91 Å and half at 11.04 Å", "energy_meV_per_magnetic_atom": 111}]}, "ground_state": {"method": "r²SCAN", "program": "dft", "energy_above_hull_meV_per_atom": 36}, "notes_on_the_results": {"notes": ["By their coarse meshes of k-points, the list's energies can be several meV off.", "The magnetic order is undecided, since the lowest states are too close to rank with confidence. The values are for one of them. The pairs that O bridges at over 140° are Mn–O–Mn at 3.81 Å (180°) and 3.91 Å (165 to 180°).", "This is the lowest state found from 11 collinear starts. The list's distances and energies, per Mn, are from rougher runs with fewer k-points, on the structure relaxed from parallel spins. The list leaves out further states, from +24 up.", "The Mn ions lie on a symmetry axis and, by a rough count from the net moment, may have their d level partly filled, and no run started from a Jahn–Teller distortion that alternates from ion to ion. So r²SCAN could have missed a gap that needs such a distortion, or an order of the orbitals or charges.", "It is a half-metal, with its gap in the minority spin."]}}